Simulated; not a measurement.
{"formula": "SiP2O7", "space_group": "Pa-3", "property": "relaxed structure and ground state", "method": {"name": "B3LYP", "program": "dft", "in_general": "The crystal is relaxed with density functional theory in a plane-wave PAW code, using B3LYP, a hybrid functional that was fitted to molecules, with a fifth of exact exchange, with spin. DFT starts from a learned potential's guess (PET-MAD or PET-OMat) where that lies near the starting structure, and from the starting structure too where the guess goes far. A few collinear magnetic orders are tried wherever a moment survives, and the relaxation keeps the starting symmetry unless such an order lowers it. All this is at 0 K, for perfectly ordered crystals, without zero-point energy, spin–orbit coupling, a Hubbard U or long-range dispersion forces. Here r²SCAN relaxes each crystal first and searches its magnetic orders. B3LYP then relaxes it again on a coarser k-mesh, and its energy is corrected to the usual mesh by the change that r²SCAN shows between the two. In HSE06, where we tested it, that leaves an error of about 2 meV per atom in an insulator, and up to 20 in a metal. Where both functionals give a crystal no moments and a gap of over 0.15 eV, and r²SCAN shows that the coarser mesh displaces its structure, that is corrected in the same way.", "caveats": ["This is the small average cell, with straight P–O–P links. The real cubic crystal has a cell 27 times as large, in which most are bent."]}, "structure": {"cell": {"a": 7.705}, "sites": [["Si", "4a", 0, 0, 0], ["P", "8c", 0.3814, 0.3814, 0.3814], ["O", "4b", 0.5, 0.5, 0.5], ["O", "24d", 0.0609, 0.6963, 0.4011]], "relaxed_in": "B3LYP", "starting_structure": "a calculated one from the Materials Project", "before_relaxation": {"space_group": "Pa-3", "cell": {"a": 7.734}, "sites": [["Si", "4a", 0, 0, 0], ["P", "8c", 0.381, 0.381, 0.381], ["O", "4b", 0.5, 0.5, 0.5], ["O", "24d", 0.0609, 0.6952, 0.3988]]}}, "values": {"volume_Å3_per_atom": 11.44, "density_g_per_cm3": 2.93, "formation_energy_eV_per_atom": -2.409, "band_gap_eV": 8.08, "least_direct_gap_eV": 8.08, "magnetic_order": "none"}, "notes_on_the_results": {"notes": ["Relaxed SiP₂O₇: space group Pa-3, 40 atoms in the primitive cell, 11.44 Å³ per atom, 2.93 g/cm³", "Neighbours: Si has 6 O at 1.76 Å [SiO₆ octahedron]. P has 4 O (3 at 1.50 and 1 at 1.58 Å). O1 has 2 P at 1.58 Å (180° apart). O2 has 1 P at 1.50 Å and 1 Si at 1.76 Å (P–O–Si 160°).", "Formation energy: −2.409 eV per atom, from Si (space group Fd-3m), black P (space group Cmce; measured enthalpies start from red P or else from white P, which lies higher) and O₂ molecules.", "Magnetism: no moments.", "r²SCAN had relaxed the crystal to 11.24 Å³ per atom.", "Band gap (B3LYP): 8.08 eV, direct, at Γ. On this structure r²SCAN's gap is 6.56 eV, and direct."]}, "run_times": {"this_calculation": ["The learned potential PET-MAD, first guess at the structure, which DFT may not use (40 atoms): 16 s on 4 vCPUs (AMD EPYC).", "r²SCAN single point, 2 runs (40 atoms): 7 s (2×2×2 k-mesh) and 14 s (3×3×3 k-mesh, spin-polarised) on 4 vCPUs (AMD EPYC).", "r²SCAN single point, 2 runs (40 atoms, 5×5×5 k-mesh): 5 to 6 s each on 16 vCPUs (AMD EPYC).", "r²SCAN relaxation (40 atoms, 3×3×3 k-mesh, 6 steps): 11 s on 16 vCPUs (AMD EPYC).", "B3LYP relaxation (40 atoms, 2×2×2 k-mesh, 6 steps): 67 s on 16 vCPUs (Intel Xeon).", "r²SCAN single point with band energies (40 atoms, 3×3×3 k-mesh, bands at 22 k-points): 8 s on 16 vCPUs (AMD EPYC).", "r²SCAN single point with band energies (40 atoms, 3×3×3 k-mesh, bands at 2 k-points): 8 s on 4 vCPUs (AMD EPYC).", "B3LYP single point (40 atoms, 3×3×3 k-mesh): 27 s on 16 vCPUs (Intel Xeon).", "Together these used 36 vCPU-minutes."]}}